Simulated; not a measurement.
{"formula": "NH4CoPO4·H2O", "space_group": "Pmn2_1", "property": "altermagnetism and spin splitting", "method": {"name": "r²SCAN+U+rVV10 (U = 2.3 eV on Co)", "program": "dft", "known_error": "Its classing of a given order agreed with a second analysis for all 137 antiferromagnets in our tests, and r²SCAN overstated the largest splitting by 40% in the one metal that we set against photoemission (Yang et al., arXiv:2405.12575)."}, "notes": ["These values belong to the calculated collinear order, which may well not be the real one, and another order would have others.", "In the calculated order, spins are opposed in all of the Co–Co pairs at 3.70 Å and in none at 4.75 Å. The real crystal's pattern can be another.", "The remaining notes are on the crystal's structure and ground state.", "In our tests on oxides, the gap in r²SCAN with a U missed measured ones by 0.5 eV on average, and was about as often too wide as too narrow.", "r²SCAN+U+rVV10 can choose the wrong magnetic order, or give one to a crystal that really has none."], "caution": "Some of these results are doubtful; see the notes after them.", "values": {"is_altermagnet": true, "largest_spin_moment_within_a_sphere_μB": 2.61, "wave_type": "d", "mean_splitting_in_the_top_1_eV_of_filled_states_eV": 0.004, "mean_splitting_in_the_bottom_1_eV_of_empty_states_eV": 0.0, "largest_splitting_in_those_filled_states_eV": 0.036, "is_clearly_below_other_sorts_of_order": false, "best_other_order_less_best_altermagnet_meV_per_magnetic_atom": 0.0}, "structure": {"cell": {"a": 5.592, "b": 8.73, "c": 4.752}, "sites": [["N", "2a", 0, 0.0269, 0], ["H", "2a", 0, 0.9615, 0.1844], ["H", "2a", 0, 0.9555, 0.8238], ["H", "4b", 0.1389, 0.3103, 0.4373], ["H", "4b", 0.1518, 0.0932, 0.9952], ["Co", "2a", 0, 0.4741, 0.8649], ["P", "2a", 0, 0.6929, 0.4379], ["O", "2a", 0, 0.2953, 0.5592], ["O", "2a", 0, 0.6656, 0.123], ["O", "2a", 0, 0.8662, 0.4977], ["O", "4b", 0.2199, 0.6169, 0.5856]], "relaxed_in": "r²SCAN+U+rVV10 (U = 2.3 eV on Co)", "starting_structure": "a measured one from the Crystallography Open Database"}, "ground_state": {"method": "r²SCAN+U+rVV10", "program": "dft", "energy_above_hull_meV_per_atom": 0, "magnetic_order": "antiferromagnetic"}, "notes_on_the_results": {"notes": ["It is an altermagnet, of d-wave type. No translation or inversion takes one spin's atoms to the other's, but a twofold screw rotation does. So the two spins' bands are split, with a sign that changes across two surfaces through Γ. Of the orders that were searched, the best that isn't an altermagnet lies within 0.5 meV per Co of it, which is too close to rank. That compares the best order of each sort on the structure and k-points of the search's rougher runs, and so leaves out what each gains by relaxing. The two oppose about the same shares of the near pairs of spins, so a list of orders by those shares may show them as one. An order that alternates from cell to cell is no altermagnet. For each of the 7 distinct ways to double the cell, the one that is most like this order was also run, with no atom moved from this order's own relaxed structure. The lowest of those, which alternates across the (010) planes, lies within 0.5 meV per Co of it, which is too close to rank. The energy that is given for the best other order counts the lowest of the doubled cells too.", "The splittings leave out spin–orbit coupling, and are between each band and the same band of the other spin at its k-point. A mean splitting is over a mesh of 1,009 k-points that is skewed to keep off the planes where symmetry allows no splitting. The largest splitting found in the top 1 eV of the filled states is 0.036 eV, between −0.84 and −0.81 eV from the valence top, at a point near k = (0.25, 0.25, 0.14). Bands are paired in order of energy, which understates a splitting where they cross. Here k is in the reciprocal axes of the conventional cell."]}, "run_times": {"this_property": ["r²SCAN+U+rVV10 single point with band energies (28 atoms, 180 k-points, bands at 504 k-points, spin-polarised): 72 s on 16 vCPUs (AMD EPYC).", "r²SCAN+U+rVV10 single point, 8 runs (spin-polarised): from 16 s to 34 s (both of those: 56 atoms, 48 k-points) on 16 vCPUs, summing to 3.7 min.", "Together these used 78 vCPU-minutes."]}}